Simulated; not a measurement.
{"formula": "NbWSi4", "space_group": "C2/m", "property": "electric field gradients and quadrupole couplings", "method": {"name": "r²SCAN", "program": "dft", "known_error": "In our tests on 74 crystals, 83 quadrupole couplings of various elements lay typically 10% from the measured ones, and within 25% four times in five, though small ones can be far off."}, "notes": ["The gradients are for atoms at rest. Vzz is the tensor's principal value of largest size. A coupling is the size of eQVzz/h, for the isotope's tabulated quadrupole moment Q (Stone, IAEA, INDC(NDS)-0833, 2021). A site's number counts its element's sites in the structure's order.", "Spin–orbit coupling is left out, which can move the gradients at and beside W. In our tests it moved some heavy elements' by next to nothing, and Bi's in Bi₂Se₃ by over half.", "We haven't compared a gradient at W with measurement, so the known error doesn't cover it."], "caution": "Some of these results are doubtful; see the notes after them.", "structure": {"cell": {"a": 8.613, "b": 3.239, "c": 6.495, "beta": 112.02}, "sites": [["Nb", "2a", 0, 0, 0], ["W", "2c", 0, 0, 0.5], ["Si", "4i", 0.3341, 0, 0.1719], ["Si", "4i", 0.3336, 0, 0.6631]], "relaxed_in": "r²SCAN", "starting_structure": "a calculated one from the Alexandria database"}, "values": {"sites": {"Nb": {"Vzz_1e21_V_per_m2": 4.25, "asymmetry": 0.9, "Vzz_axis": "along c", "isotope": "93Nb", "quadrupole_coupling_size_MHz": 32.9, "highest_NQR_line_MHz": 5.1}, "W": {"Vzz_1e21_V_per_m2": 9.31, "asymmetry": 0.93}, "Si1": {"Vzz_1e21_V_per_m2": -1.29, "asymmetry": 0.24}, "Si2": {"Vzz_1e21_V_per_m2": -0.78, "asymmetry": 0.24}}}, "ground_state": {"method": "r²SCAN", "program": "dft", "energy_above_hull_meV_per_atom": 49, "magnetic_order": "none"}, "notes_on_the_results": {"notes": ["By Löwdin's projections, Nb's d orbitals hold 4.67 electrons, and dxy + dx²−y² − (dxz + dyz)/2 − dz² is +0.06, with z along the axis of Vzz. These counts move charge from anions to cations, so they compare only between sites with like neighbours, and to about 0.03 electron. A positive imbalance makes Vzz more positive, but uneven p orbitals, which aren't counted, often outweigh it.", "At W, Si1 and Si2, a coarser mesh of k-points may change the gradient by up to a quarter, or by 0.04 × 10²¹ V/m² where it is small.", "Where the asymmetry is near 1, Vzz's sign and axis say little."]}, "run_times": {"this_property": ["r²SCAN single point with electric field gradients, 2 runs (6 atoms): 12 s (2,304 k-points) and 17 s (5,408 k-points) on 16 vCPUs (AMD EPYC).", "r²SCAN single point (6 atoms, 1,152 k-points): 23 s on 4 vCPUs (AMD EPYC).", "Together these used 9.3 vCPU-minutes."]}}